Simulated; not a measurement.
{"material": "amorphous Ga₀.₅Si₀.₅O₁.₅N₀.₁₇ on 4H-SiC", "family": "amorphous insulators on GaN and silicon carbide", "design": {"channel": "4H-SiC", "host": "Si", "guest": "Ga", "share": 0.5, "nitrogen": 0.1}, "what": "band alignment of amorphous Ga₀.₅Si₀.₅O₁.₅N₀.₁₇ on 4H-SiC(0001)", "method": "The line-up is the mean of 10 stacks in r²SCAN, and the insulator's edges are the median of 6 vibrating cells in dielectric-dependent PBE0. All were quenched with the learned potential PET-MAD. The channel's edges are HSE06's, with spin–orbit coupling. The code is our DFT code, but for the channel's lattice and spin–orbit shift and the permittivity, which are VASP's. The interfaces are abrupt, with no interlayer. A stack has a gap if r²SCAN gives it over 0.3 eV at its one k-point. The others are averaged in, and the barriers are unsound if they are the majority. The optical permittivity is from r²SCAN in VASP.", "check_against_measurements": {"summary": "Barriers for holes were compared with 18 photoemission values from three groups, mostly of simple oxides on GaN. A change of insulator within one group's values was 0.63 eV off, against 1.03 eV for predicting no change, but among the metal oxides alone it was hardly better than predicting no change. Barriers for electrons failed the same check (1.6 eV off, no better than no change), and oxynitrides, the interface's own dipole and the other properties are unchecked.", "properties": {"barrier for holes": {"bar": "missed, with an error in a change of 0.63 eV, where 0.5 was allowed and predicting no change gives 1.03", "least_change_taken_as_resolved": "0.65 eV"}}, "failed": {"barrier for electrons": "an error in a change of 1.63 eV, against a bar of 0.50 and 1.60 for predicting no change"}}, "known_limit": "Against 12 measured cases on GaN and SiC, ten of this method's conduction edges were within about 0.8 eV, as often high as low. MgO's was about 3 eV too low, and that of an oxide of Al and Ti 1.5 eV too high. So a change in the barrier for electrons between insulators was no better than predicting none.", "caveats": ["By our own rule, a cell is partly crystallised if its cations' strongest Bragg peak is over half a perfect crystal's. Glassy ones have 0.15 to 0.4 of it, and some lie between.", "The hybrid's gaps of these glasses can miss those of real films by about 2 eV either way. Silica's is 9.9 eV against a measured 8.9 (Afanas'ev and Stesmans, 2000), and MgO's barriers on GaN are 2.3 eV for holes and 0.1 for electrons, against a measured 1.2 and 2.8 (Supardan and colleagues, 2019)."], "against_photoemission": "This very pair wasn't compared. In the check's SiO₂ on 4H-SiC, the insulator's conduction edge over the channel's valence edge is 0.13 eV above one group's measured value, and the barrier for holes is 0.88 eV above one group's measured value. Nitrogen moves the valence edge, and this design may miss by another amount.", "percent_of_stacks_with_a_gap": 90.0, "channel_gap_ev": 3.137, "values": {"electron_barrier_ev": 0.661, "hole_barrier_ev": 2.559, "insulator_gap_ev": 6.356, "density_g_cm3": 3.264, "optical_permittivity": 2.624}, "standard_errors_of_sampling": {"electron_barrier_ev": 0.185, "hole_barrier_ev": 0.186, "insulator_gap_ev": 0.076, "density_g_cm3": 0.02, "optical_permittivity": 0.015}, "partly_crystallised_but_counted_with_the_rest": {"stacks": "0 of 10", "cells_of_the_glass": "0 of 6"}, "definitions": "The barrier for holes is the channel's valence edge less the insulator's, and that for electrons is the insulator's conduction edge less the channel's. By our own rule, the glass's valence edge passes over one filled level for every 20 anions, which in oxides usually puts it 0.2 to 0.7 eV under the highest, and with nitrogen can put it further. Its conduction edge passes over up to as many empty levels that are spread over fewer than ten atoms.", "run_times": ["r²SCAN and HSE06 on the channel's crystal in our DFT code (8 atoms): 8 s on 16 vCPUs (Intel Xeon).", "melt, quench and vibrations of the glass with PET-MAD, 6 runs (123 atoms): 1,172 to 3,433 s each on 4 vCPUs (AMD EPYC, Intel Xeon).", "r²SCAN relaxation of the glass in our DFT code, 6 runs (123 atoms): 211 to 495 s each on 16 vCPUs (AMD EPYC, Intel Xeon).", "levels of the glass in our DFT code, once with HSE06 and twice with dielectric-dependent PBE0, 6 runs (123 atoms): 395 to 811 s each on 16 vCPUs (AMD EPYC, Intel Xeon).", "melt and quench of the insulator on the channel with PET-MAD, 10 runs (292 atoms): 1,325 to 2,921 s each on 16 vCPUs (AMD EPYC).", "r²SCAN relaxation of the stack in our DFT code, 10 runs (388 atoms): 218 to 631 s each on 16 vCPUs (Intel Xeon)."]}